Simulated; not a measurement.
{"formula": "Ba6PtAu2In", "space_group": "R3", "property": "orbital make-up of the electronic states", "method": {"name": "r²SCAN, with Löwdin's projections of the states", "program": "our DFT code", "known_error": "In our tests on 61 crystals, our DFT code and VASP agreed within 0.05 eV on a centre and 1 point on a share nine times in ten, but another choice of orbitals often changes a share by 10 to 60% of itself, and typically moves a centre by 0.1 eV, or by 0.3 for an early metal's d and 0.7 for a metal's p."}, "notes": ["Our DFT code projects the states on free atoms' orbitals, made orthogonal by Löwdin's method, and our own script averages over energy, so counts and shares are approximate.", "A shell's centre is the mean energy of the middle 80% of its filled states, over all its element's atoms, and its marks are the means around their 10% and 90% points. Its count includes its share of the bonds, so a formally empty shell has one too.", "Energies are from the Fermi level, and states are counted down to −12 eV, or −17 for Ba 5p, In 5s and In 5p. A shell may have gaps between its marks, so its centre is a mean and needn't be a level. Weight in a distant band can pull a mark far out, and the centre too.", "Densities of states are of both spins, and are converged to about 5%, except beside narrow peaks and in dips. Those at the Fermi level are averaged over about 0.1 eV, so beside a steep edge they take in its tail.", "The rest of the states lies in shells that aren't named, such as most elements' outer s, or in no orbital, as between the atoms. Most metals' empty p shells aren't projected on, so their neighbours' counts and shares take in part of that weight.", "The empty d shell of Ba is projected on for the shares, and not for the counts.", "The d shell of Ba is wide enough to take in part of the neighbours' states, so its weight at the Fermi level can be too high."], "structure": {"cell": {"a": 8.285, "c": 22.75}, "sites": [["Ba", "9b", 0.0016, 0.322, 0], ["Ba", "9b", 0.0154, 0.6321, 0.5062], ["Pt", "3a", 0, 0, 0.9246], ["Au", "3a", 0, 0, 0.257], ["Au", "3a", 0, 0, 0.7428], ["In", "3a", 0, 0, 0.4332]], "relaxed_in": "r²SCAN", "starting_structure": "a calculated one from the Alexandria database"}, "values": {"filled_shells": {"Ba 5p": {"electrons_per_atom": 6.0, "centre_eV": -14.41, "lower_mark_eV": -14.6, "upper_mark_eV": -14.2}, "Pt 5d": {"electrons_per_atom": 9.5, "centre_eV": -3.0, "lower_mark_eV": -3.1, "upper_mark_eV": -2.9}, "Au 5d": {"electrons_per_atom": 9.9, "centre_eV": -4.81, "lower_mark_eV": -4.9, "upper_mark_eV": -4.7}, "In 5s": {"electrons_per_atom": 1.8, "centre_eV": -5.03, "lower_mark_eV": -5.3, "upper_mark_eV": -3.2}, "In 5p": {"electrons_per_atom": 3.0, "centre_eV": -0.79, "lower_mark_eV": -3.2, "upper_mark_eV": -0.2}}, "states_at_the_fermi_level_per_eV_per_atom": 0.73, "mean_states_per_eV_per_atom_in_ranges_from_the_fermi_level": {"−1.5 to 0 eV": 0.6, "−0.3 to 0 eV": 0.61, "0 to 0.3 eV": 0.98, "0 to 1.5 eV": 1.2}, "shares_at_the_fermi_level_percent": {"Ba 5d": 60, "In 5p": 14, "In 5s": 1, "Au 5d": 1, "Pt 5d": 1, "the rest": 24}, "states_at_the_fermi_level_per_eV_per_atom_of_its_element": {"Ba 5d": 0.73, "Pt 5d": 0.043, "Au 5d": 0.023, "In 5s": 0.053, "In 5p": 1.05}}, "ground_state": {"method": "r²SCAN", "program": "our DFT code", "energy_above_hull_meV_per_atom": 74, "magnetic_order": "none"}, "notes_on_the_results": {"notes": ["Within 1.5 eV of the Fermi level the density of states, per eV and atom and averaged over about 0.1 eV, is highest (1.70) at +0.95 eV. Unaveraged, it is under 0.002, as in a gap or a very light band, from about −2.88 to −1.33 eV.", "These states are calculated without spin–orbit coupling, which would split Au 5d, Ba 5p, In 5p and Pt 5d."]}, "run_times": {"this_property": ["Our DFT code, r²SCAN single point with density of states, 2 runs (10 atoms, 5×5×5 k-mesh, 10×10×10 k-mesh for the density of states): 75 to 85 s each on 16 vCPUs (AMD EPYC).", "Of these, the runs added for the analysis of the shells (methods run: r²SCAN) used 20 vCPU-minutes.", "Of these, the runs added for the analysis of the Fermi level (methods run: r²SCAN) used 23 vCPU-minutes.", "A calculation may also rest on runs that weren't added for it."]}}